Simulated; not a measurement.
{"material": "amorphous Al₆₀Si₄₀ oxynitride with 8% N", "nominal_atomic_percent": {"Al": 22.77, "N": 4.96, "O": 57.08, "Si": 15.18}, "how_its_cells_were_made": "The learned potential PET-MAD-S 1.6 cooled 6 melts of about 101 atoms (starting temperature 3700 to 4300 K) at 82 to 95 K/ps, with its pressure corrected to DFT's, to 45% of their starting temperature, and then to 300 K in a few ps. VASP, in r²SCAN+rVV10 without spin, then relaxed each glass's atoms and volume at 0 K. Springs kept the hot anions from pairing. So fast a quench leaves more disorder than a real glass has, and the composition may really crystallise or unmix.", "cell": "Number 4 of 6. One cell's values scatter about the glass's.", "atoms_in_the_cell": {"Al": 23, "N": 5, "O": 57, "Si": 15}, "structure": {"method": "A learned potential's quench, last relaxed in r²SCAN+rVV10 by our DFT code.", "cubic_cell_side_angstrom": 10.552, "positions_angstrom": {"Al": [[4.66, 6.25, 10.5], [9.55, 6.47, 0.11], [1.66, 6.84, 10.06], [4.67, 7.54, 2.72], [6.64, 0.45, 7.78], [6.53, 4.71, 0.65], [9.37, 9.15, 8.73], [8.92, 4.09, 2.23], [2.74, 4.28, 9.07], [9.88, 6.38, 7.7], [6.11, 4.5, 3.79], [0.11, 7.93, 5.7], [3.87, 3.32, 1.74], [9.94, 4.73, 5.04], [8.03, 1.98, 4.91], [8.5, 0.95, 2.39], [3.22, 5.4, 3.49], [8.31, 3.83, 9.23], [3.59, 0.79, 0.81], [0.87, 1.92, 2.2], [4.83, 2.35, 4.76], [7.47, 9.26, 3.53], [4.68, 6.08, 5.8]], "N": [[0.33, 7.63, 3.87], [0.89, 3.71, 5.14], [0.24, 6.03, 6.14], [6.3, 5.88, 9.86], [8.25, 5.42, 7.91]], "O": [[7.74, 0.39, 3.99], [10.22, 0.86, 1.45], [7.15, 4.59, 2.33], [4.77, 4.68, 1.01], [4.16, 3.31, 8.95], [9.12, 7.15, 1.64], [4.51, 7.75, 6.09], [1.91, 4.48, 7.6], [9.41, 5.38, 3.48], [2.38, 9.64, 7.69], [0.18, 6.39, 9.22], [6.42, 5.32, 5.49], [6.02, 1.03, 9.28], [2.83, 9.25, 3.96], [2.13, 8.44, 10.02], [7.32, 1.05, 1.13], [9.16, 2.52, 8.45], [5.64, 9.96, 6.9], [1.75, 1.33, 6.33], [8.19, 7.75, 4.05], [4.37, 3.64, 3.5], [8.48, 7.52, 9.49], [2.47, 4.51, 2.19], [10.07, 9.29, 10.33], [0.81, 6.08, 0.94], [3.1, 5.91, 9.74], [0.78, 9.5, 5.7], [4.41, 8.49, 8.74], [4.9, 7.49, 1.08], [10.5, 0.2, 7.86], [8.54, 3.9, 5.7], [4.59, 5.26, 7.32], [9.73, 8.1, 7.28], [1.04, 9.2, 1.93], [5.56, 8.95, 3.51], [3.27, 0.23, 9.81], [2.91, 5.51, 5.24], [6.6, 7.62, 7.67], [6.49, 2.87, 4.5], [4.36, 2.8, 6.32], [4.93, 6.05, 3.75], [8.87, 4.76, 0.24], [0.12, 3.57, 1.85], [2.83, 7.1, 2.84], [9.77, 1.62, 5.83], [6.99, 3.22, 10.32], [2.55, 1.99, 1.61], [0.92, 1.38, 3.81], [8.79, 9.64, 2.21], [4.47, 0.78, 4.29], [4.03, 10.12, 1.91], [8.25, 10.43, 8.3], [8.79, 2.55, 3.19], [1.64, 3.79, 10.32], [6.54, 3.58, 7.58], [4.92, 2.02, 0.93], [7.62, 1.39, 6.62]], "Si": [[3.07, 9.37, 9.13], [1.7, 8.33, 3.17], [4.87, 3.69, 7.56], [4.2, 10.03, 3.48], [6.33, 1.74, 0.1], [0.75, 2.03, 5.25], [1.61, 4.9, 6.12], [7.25, 6.67, 8.79], [9.14, 1.21, 7.46], [5.23, 8.48, 7.32], [1.23, 4.53, 1.11], [9.42, 7.07, 3.2], [10.18, 9.74, 1.29], [1.26, 10.44, 6.89], [7.39, 4.59, 6.62]]}}, "density": {"method": "The volume that VASP's r²SCAN+rVV10 gave after the learned potential's quench.", "known_error": "It was 4% from the measured density (root mean square) in 45 oxide glasses and dense films.", "g_per_cm3": 2.86}, "thermal_conductivity": {"method": "Calculated by the harmonic theory of Allen and Feldman, in r²SCAN+rVV10 without spin, by our plane-wave PAW DFT code. That relaxed the cell's atoms again at its volume, to 0.003 eV/Å, and found its force constants by perturbation theory, at 500 eV and Γ. They were interpolated to 4×4×4 wavevectors, with the long-ranged forces of the Born charges. A mode's diffusivity sums its couplings to the others by the heat flux, and we gave that sum's delta function a Gaussian's standard deviation of 1.5 meV, which is four spacings of the lower half of the modes. The modes have Bose–Einstein statistics, and the structure is frozen at every temperature. Anharmonicity, the long free paths of sound waves, any electrons' heat and a film's interfaces are left out.", "known_error": "It usually reads low, and it failed its check on films. For about 55 bulk oxide glasses at room temperature, it gave a median 0.8 of the measured value, and 0.65 to 1.1 for eight in ten. About a quarter of those were measured as diffusivities, which we multiplied by our own heat capacities. For 19 oxide and nitride films the median was 0.8 too, but that range was 0.5 to 1.6, and it predicted the changes between one laboratory's films no better than assuming none. In–Zn and In–Ga–Zn oxides read 0.45 to 0.75, and no oxide of Hf or Zr could be checked. Other temperatures are nearly unchecked, and the cold values can be much lower still, as Si₃N₄'s was at 100 K.", "at_300_k_w_per_m_k": 1.2, "along_x_y_and_z_at_300_k_w_per_m_k": [1.24, 1.19, 1.16], "by_temperature_w_per_m_k": {"100 K": 0.494, "150 K": 0.751, "200 K": 0.945, "250 K": 1.09, "300 K": 1.2, "400 K": 1.34, "500 K": 1.43, "600 K": 1.48}}, "dielectric_response": {"method": "Perturbation theory in r²SCAN+rVV10 by our DFT code, on a shifted 2×2×2 mesh, with the ions' part from the harmonic modes at Γ. One soft mode can dominate that part in a cell.", "known_error": "These weren't themselves checked against measurements. In 356 oxide cells both constants were a median 2% above those of a method in VASP, whose static constant erred by about 25% against measured oxides. That one was 1.6 to 1.8 times too high for five of nine films with much La or Zr, and only 0.4 to 0.6 of the four highest measured constants, those of Nb₂O₅, SrTa₂O₆, LaLuO₃ and a bismuth borate.", "electronic_dielectric_constant": 2.69, "static_dielectric_constant": 6.94, "mean_born_charges_e": {"Al": 2.76, "N": -2.09, "O": -1.77, "Si": 3.19}}, "run_times": ["r²SCAN+rVV10 relaxation, perturbation theory with a field and Allen–Feldman sums in our DFT code (100 atoms): 351 s on 16 vCPUs (AMD EPYC)."]}